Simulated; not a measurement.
{"formula": "TiCoRuZn", "space_group": "P4mm", "property": "optical response and colour of a metal", "method": {"name": "r²SCAN", "program": "dft", "known_error": "In our tests on 21 metals, its reflectance near 633 nm missed the measured one by 4 percentage points in the median, but by 19 to 28 in copper, TiN and AuAl₂, and in an earlier test by 38 in VN."}, "notes": ["The spectrum is that of independent particles, without local fields or spin–orbit coupling. The free electrons' damping isn't calculated, but taken as 0.1 eV. The transitions between bands are smeared by 0.1 eV, and their lifetimes, which would smooth peaks and dips, are left out.", "A reflectance is a flat surface's at normal incidence, and the colour is that of its mirror reflection in daylight. They and ε are means over polarisations. The film is free-standing and has that mean ε, and the sunlight is AM1.5G. The sphere is far smaller than the wavelength, and a value for a range is a mean over photon energy. The dip is the lowest clear local minimum from 390 to 750 nm, and its place is only rough.", "These are the figures of the magnetic order that is given, and can change much with that order. The plasma energy and colour can be far off if the moments are false.", "The lowest plasmon is taken as the first energy at which ε₁ rises through zero with an ε₂ under 2, or under 5 if that zero is sharp. The strongest peak of energy loss can lie far higher. Over 8 eV ε₁ often grazes zero, so the plasmon can be many eV wide, and another zero could have counted. Its energy hasn't been tested against measurement.", "The remaining notes are on the crystal's structure and ground state.", "r²SCAN puts the magnetic metals Cr, Fe and Co too low in energy beside many of their compounds, so one that has been made can seem unstable, most of all where that element is among its competing phases.", "r²SCAN can give a metal moments that are too large, or that the real one lacks, and can choose the wrong order."], "structure": {"cell": {"a": 3.037, "c": 5.734}, "sites": [["Ti", "1a", 0, 0, 0], ["Co", "1b", 0.5, 0.5, 0.256], ["Ru", "1b", 0.5, 0.5, 0.7511], ["Zn", "1a", 0, 0, 0.486]], "relaxed_in": "r²SCAN", "starting_structure": "a calculated one from the Alexandria database"}, "values": {"unscreened_plasma_energy_of_free_electrons_eV": 2.98, "least_unscreened_plasma_energy_over_polarisations_eV": 1.56, "polarisation_of_plasmon_and_onset": "across c", "lowest_plasmon_eV": 13.62, "interband_onset_eV": null, "reflectance_percent": {"450 nm": 56, "550 nm": 53, "633 nm": 52, "650 nm": 53}, "permittivity_at_633_nm": {"ε1": 7.8, "ε2": 24}, "dip_in_reflectance": {"wavelength_nm": 600, "reflectance_percent": 51}, "interband_ε2": {"0.5 eV": 82, "0.75 eV": 35, "1 eV": 31, "1.25 eV": 28, "1.5 eV": 26, "2 eV": 22, "3 eV": 26, "5 eV": 10}, "colour_CIELAB": {"L*": 78, "a*": 1, "b*": -3, "C*": 3}, "sunlight_absorbed_by_an_opaque_piece_percent": 44, "daylight_through_a_10_nm_film_percent": 18, "width_of_hyperbolic_range_eV": 0.0, "absorption_of_a_small_sphere_in_water_um2_per_um3": {"400 to 700 nm": 8.6, "700 to 1350 nm": 4.2}, "mean_interband_ε2_from_800_to_2500_nm": 37}, "ground_state": {"method": "r²SCAN", "program": "dft", "energy_above_hull_meV_per_atom": 111, "magnetic_order": "antiferromagnetic"}, "notes_on_the_results": {"notes": ["The free electrons' plasma energy is 2.98 eV (3.5 across c and 1.6 along c). The plasmon is given for light polarised across c, where the crystal conducts best. That polarisation's ε₁ first rises through zero at 0.77 eV, but with an ε₂ of 39 that is too damped to count as a plasmon. The lowest zero that is sharp, or has little loss, is the plasmon at 13.62 eV.", "Up to 8 eV, the mean ε₂ of the transitions between bands has a local peak of 28 at 2.6 eV. For light polarised across c, the ε₂ of the transitions between bands is already over 1 at 0.3 eV, the lowest energy that is looked at, so no onset is given. A clear window, in which it stays under 1 just above the plasmon, is looked for only where the plasmon lies under 5 eV.", "At 633 nm, depending on the polarisation, it reflects 49% across c and 59% along c, a contrast of 9 points by the unrounded values.", "The absorption of a small sphere of it in water has no strong, clear peak between 0.5 and 5 eV, but rises to 53 μm² per μm³ by 5 eV. The sphere's plasmon needs ε₁ near −3.5 and a small ε₂.", "From 0.3 eV, the lowest energy that is looked at, to 0.52 eV, ε₁ is negative for one polarisation and positive for another, and that is the widest of several such stretches. But to count as hyperbolic it has to be larger in size than ε₂ in both, and no such range is 0.05 eV wide. Within that stretch it comes nearest at 0.30 eV, where ε is −63 + 97i across c and 104 + 99i along c."]}, "run_times": {"this_property": ["r²SCAN single point with independent-particle optics (8 atoms, 1,936 k-points, 484-point k-mesh for the optics, 123 bands, k·p interpolation between the k-points, spin-polarised): 51 s on 16 vCPUs (AMD EPYC)."]}}